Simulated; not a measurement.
{"formula": "Sr2CaTe3", "space_group": "Immm", "property": "band gap", "method": {"name": "HSE06, without phonons or spin–orbit coupling, but for the values that name the coupling", "program": "dft", "known_error": "In our tests on 150 semiconductors to which it gave 1 to 4 eV, HSE06 missed the measured gap by 0.3 eV on average, and was up to about 1 eV too narrow in ionic ones."}, "notes": ["HSE06's band edges were sought on its k-mesh, at points where the ground state's bands lie at or near their edges, and where its own levels pointed to a narrower gap. So a place that symmetry doesn't fix is usually taken from those bands, and is only rough.", "The change that spin–orbit coupling makes to the gap is from HSE06 made self-consistent with it.", "In our tests on 16 gaps under 4 eV, HSE06 with the coupling was 0.2 eV narrower than measured on average, and it can be 1 eV narrower in an ionic crystal.", "Coordinates of k are in the reciprocal axes of the conventional cell."], "values": {"band_gap_eV": 2.38, "gap_type": "indirect", "valence_top_at": "Γ", "conduction_bottom_at": "zone-boundary point k = (0, 0, 1)", "least_direct_gap_eV": 3.04, "least_direct_gap_at": "near k = (0, 0, 0.84)", "band_gap_with_spin_orbit_eV": 2.08, "least_direct_gap_with_spin_orbit_eV": 2.82}, "structure": {"cell": {"a": 4.634, "b": 6.577, "c": 13.918}, "sites": [["Sr", "4i", 0, 0, 0.3321], ["Ca", "2a", 0, 0, 0], ["Te", "2d", 0.5, 0, 0.5], ["Te", "4j", 0.5, 0, 0.1596]], "relaxed_in": "r²SCAN+rVV10", "starting_structure": "a calculated one from the Alexandria database"}, "ground_state": {"method": "r²SCAN+rVV10", "program": "dft", "energy_above_hull_meV_per_atom": 10, "band_gap_eV": 2.01, "band_gap_with_spin_orbit_eV": 1.74, "magnetic_order": "none"}, "run_times": {"this_property": ["HSE06 single point with band energies, 3 runs (6 atoms): from 6 s (16 k-points, bands at 1 k-point) to 11 s (48 k-points, bands at 1 k-point) on 16 vCPUs (AMD EPYC), summing to 26 s.", "HSE06+SOC single point with band energies (6 atoms, 16 k-points, bands at 1 k-point): 22 s on 16 vCPUs (AMD EPYC).", "Together these used 13 vCPU-minutes."]}}